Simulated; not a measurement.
{"formula": "Te2O3F2", "space_group": "P-1", "property": "point defect", "of": {"defect": "Al on Te's site", "site": ["Te", "2i", 0.1189, 0.4026, 0.2151]}, "method": {"name": "HSE06 supercell at one k-point, with the atoms held where r²SCAN+rVV10 left them after a search in PBEsol, and corrected for its size", "program": "VASP 6.6.1, with our DFT code for the band gap and the permittivities, and pydefect 0.10.1 for the correction", "known_error": "Only two deep acceptors' levels were checked, which were 0.06 and 0.13 eV deeper than measured; it binds localised holes less deeply than our study in r²SCAN, by up to 2 eV in the widest gaps."}, "notes": ["Only the nearest neighbours are listed, so longer bonds may be left out.", "The remaining notes are on the crystal's structure and ground state.", "The gap in r²SCAN+rVV10 is typically 20 to 30% too narrow, by our tests."], "caution": "Some of these results are doubtful; see the notes after them.", "structure": {"cell": {"a": 5.073, "b": 6.225, "c": 6.821, "alpha": 98.32, "beta": 110.6, "gamma": 92.58}, "sites": [["Te", "2i", 0.1189, 0.4026, 0.2151], ["Te", "2i", 0.364, 0.0279, 0.7552], ["O", "2i", 0.0104, 0.8726, 0.7044], ["O", "2i", 0.14, 0.6838, 0.0665], ["O", "2i", 0.3874, 0.1504, 0.0699], ["F", "2i", 0.1762, 0.4606, 0.708], ["F", "2i", 0.3897, 0.8019, 0.5224]], "relaxed_in": "r²SCAN+rVV10", "starting_structure": "a calculated one from the Materials Project"}, "values": {"host_band_gap_eV": 4.66, "stable_charges": [0, -1], "further_charges_may_be_stable": true, "transition_levels": [{"charges": "0/-1", "above_valence_band_eV": 1.09, "below_conduction_band_eV": 3.57}]}, "ground_state": {"method": "r²SCAN+rVV10", "program": "our DFT code", "energy_above_hull_meV_per_atom": 0, "magnetic_order": "none"}, "notes_on_the_results": {"notes": ["Charges from −1 to −3 were calculated, in a supercell of 70 atoms whose images lie 9.9 Å apart. There, at one mean-value k-point, away from Γ, VASP relaxed eight defect structures with PBEsol, and then, with r²SCAN+rVV10, the best at each charge that the defect held. A relaxation stops, often at its first step in the second functional, once it is predicted to gain under 4 meV more in the first or 8 meV in the second, and that gain is counted. One that runs out of steps may have up to 50 meV left. The size correction (after Kumagai and Oba) uses a static permittivity of 8 to 21 by axis. Of two sites it is on the one that is lowest at a charge of −3, by 0.07 eV in PBEsol. Its other charges were started only there, and on another site its levels may differ.", "VASP then ran HSE06 on two of the defect's structures and on the perfect cell, with the atoms held. Those are the states that were stable in r²SCAN or might become so, and the hybrid hasn't tested any other charge. The valence-band top is the perfect cell's highest level, moved by r²SCAN's step from its k-point to the true top, and the gap of 4.7 eV is HSE06's by our DFT code. These values leave out spin–orbit coupling, which narrows the ground state's gap by 0.06 eV.", "As the Fermi level rises through the gap, the defect's charge goes from 0 to −1. (0/−1) lies 1.09 eV above the valence-band top and 3.57 eV below the conduction-band bottom. No positive state was found to be stable in the gap (but no starting structure put a second hole into the first one's distortion).", "Counting from the valence-band top, the study from r²SCAN+rVV10's energies, in the same gap, has (0/−1) at 1.38 eV. That study's energy at a charge of 0 isn't plain r²SCAN's, whose self-interaction tends to spread a carrier. The trapped hole's energy is taken from its orbital, as calculated in the same structure without that carrier.", "At a charge of −1, it has 1 F at 1.73 Å and 4 O at 1.79 to 2.03 Å, where Te had 3 O at 1.89 to 2.16 Å and 1 F at 1.94 Å, and lies 0.5 Å off the site. At a charge of 0, with one unpaired electron and 68% of the atoms' spin on two O and one Te, it has 1 F at 1.74 Å and 4 O at 1.84 to 1.98 Å, where Te had 3 O at 1.89 to 2.16 Å and 1 F at 1.94 Å, and lies 0.6 Å off the site.", "With self-interaction taken out, the study in r²SCAN traps a hole 1.38 eV from the valence-band top, at a charge of 0. Methods can differ by half an eV or more on such a carrier, even on one structure.", "No run was made at a positive charge, since the search stops where PBEsol shows no level of the defect's own for more holes, so such a state isn't ruled out.", "HSE06 often makes so wide a gap too narrow, by a few tenths of an eV or, in the widest, by over 2 eV, so levels may lie further from one edge or both than is given, and one just inside the true gap may be missed."]}, "run_times": {"this_property": ["Our DFT code, r²SCAN single point (14 atoms, 48 k-points): 10 s on 4 vCPUs (AMD EPYC).", "Our DFT code, r²SCAN single point (14 atoms, 210 k-points): 9 s on 16 vCPUs (AMD EPYC).", "Our DFT code, r²SCAN single point with band energies, 2 runs (14 atoms): 8 s (112 k-points, bands at 4 k-points) and 11 s (48 k-points, bands at 179 k-points) on 16 vCPUs (AMD EPYC).", "Our DFT code, r²SCAN single point with band energies, 2 runs (14 atoms, 48 k-points): 11 s (bands at 15 k-points) and 12 s (bands at 38 k-points) on 4 vCPUs (AMD EPYC).", "Our DFT code, HSE06 single point with band energies (14 atoms, 36 k-points, bands at 6 k-points): 83 s on 16 vCPUs (AMD EPYC).", "Our DFT code, r²SCAN DFPT Γ-point phonons, permittivity and Born charges with their ground state (14 atoms, 48 k-points, further k-points of its own for the field's response): 34 s on 16 vCPUs (AMD EPYC).", "pydefect, finite-size charge corrections, 19 runs: 2 to 4 s each on 4 vCPUs, summing to 52 s.", "Its runs, timed or not, include those on the perfect crystal, and the semilocal search for the defect's structures."]}}